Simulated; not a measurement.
{"fragment": "CH3CCH2", "formula": "C3H5", "face": "C54-TiSi₂(131)", "about": "Part of a network of reactions for the thermal atomic layer deposition of TiSi2 on itself. The slab was cut from the crystal at rev-vdW-DF2's lattice (a = 4.805, b = 8.267, c = 8.541 Å), and is 7.5 Å thick, with its lowest 50% of atoms held and Si and Ti outermost. In rev-vdW-DF2 its surface energy is 10% above that of the lowest face that was tried, (111), at chemical potentials midway between those of the film's equilibria with its two neighbouring solids. In rev-vdW-DF2's tests of this slab with Cl, CO and an adatom, a finer k-mesh than the energies' moved an energy of adsorption by up to 0.01 eV (0.8%), a wider cell (where the site was the same) by 0.008 eV (0.5%), and more held layers by 0.01 eV (0.7%), where the percentages are of those energies' mean size. By rev-vdW-DF2's static energies this ending would take up more Si even at the film's Si-poor limit, so a lone fragment here binds to a face that would probably be partly covered. The film is taken to be this form of the crystal, though it may grow in another, or be amorphous.", "method": "Plane-wave PAW DFT. rev-vdW-DF2 made the structures and vibrations, from starts that learned potentials proposed, and r²SCAN+rVV10, optB88-vdW and RPBE are single points on those structures. optB88-vdW is close kin to rev-vdW-DF2, so their agreement shows little, and RPBE has no dispersion, so it binds large fragments too weakly. A star marks what is adsorbed. Each fragment is alone in its cell on a clean face, where a film that grows is crowded and rough. Energies are electronic, with no zero-point energy unless they say so. The slab is Ti24Si48, with its lowest 36 atoms held, in a cell of 1.11 nm² by 25 Å, with a dipole correction. Its k-mesh is 2×2 shifted for structures and 3×3 shifted for energies, which are extrapolated from a Gaussian smearing of 0.2 eV. Each energy had a search for lower electronic states. rev-vdW-DF2's also tested for a magnet, and the other methods have spin only where it found one. Free molecules and solids were relaxed in rev-vdW-DF2 too, in cells and meshes of their own, and each method has one cutoff for them and the slab. Atoms count as bonded within 1.22 times the sum of their covalent radii plus 0.1 Å, and hollows of different stacking aren't told apart. Wavenumbers are with the slab held still, so by the reduced mass the stretch of a bond to one of its atoms is too low, by up to about half where that atom is much the lighter.", "search": "The learned potential PET-MAD relaxed 112 starts, which were made by docking it at random sites. It then tried 64 changes to the lowest. Another learned potential relaxed 144 more starts. DFT relaxed 5 of the proposed structures.", "known_errors": ["Against 9 binding energies of H, O and small molecules on Ru, Rh and Ir, derived from measurements, the mean absolute error was 0.33 eV (29% of the mean size) in rev-vdW-DF2, 0.49 (43%) in r²SCAN+rVV10, 0.33 (29%) in optB88-vdW and 0.29 (25%) in RPBE. In rev-vdW-DF2, all of them were too strong. RPBE's error is mostly that of NH₃ and two alkanes, which it binds too weakly or not at all. In rev-vdW-DF2, 7 differences between them of over 0.2 eV (0.61 on average) were 25% off, and 100% had the right sign. So rev-vdW-DF2 missed our pass mark (0.2 eV and 25%, with differences under 50% off and 85% right in sign). Trends between faces are barely tested. No measured case had a halogen, a precursor or a large ligand, or was on Mo or a compound.", "A random 75 early fragments were searched again, about three times as hard and from another seed. In rev-vdW-DF2 that found a state over 0.1 eV lower (3% of a mean formation energy) in 6 of them, by at most 0.8 eV. The larger ones among them had had about 50 to 65 starts on PET-MAD, where later ones have 112."], "formation_energy_eV": {"reaction": "3 CH4(g) → CH3CCH2* + 3.5 H2(g)", "rev-vdW-DF2": 1.88, "r²SCAN+rVV10": 2.15, "optB88-vdW": 1.92, "RPBE": 3.19, "range": "1.31 eV, 57% of their mean size (0.27 eV without RPBE)", "signs": "agree"}, "in_rev-vdW-DF2": {"bonded": "C to 1 Si and 1 Ti; H to 1 Ti (×2); C to 2 Si and 1 Ti; C to 1 Ti", "bonds_to_the_slab_Å": {"C1–Si(s)": [2.01], "C1–Ti(s)": [2.52], "H2–Ti(s)": [2.13], "C4–Si(s)": [1.94, 2.39], "C4–Ti(s)": [2.23], "C5–Ti(s)": [2.53], "H6–Ti(s)": [2.12]}, "own_bonds_Å": {"C1–H2": 1.14, "C1–H3": 1.11, "C1–C4": 1.52, "C4–C5": 1.52, "C5–H6": 1.13, "C5–H7": 1.1, "C5–H8": 1.1}, "bader_charge_e": -1.61, "bader_charges_e": {"C1": -0.59, "H2": -0.08, "H3": 0.03, "C4": -0.95, "C5": -0.03, "H6": -0.06, "H7": 0.03, "H8": 0.04}, "work_function_eV": {"clean": 4.38, "with_it": 4.05}, "d_band_centre_of_the_bonded_atoms_when_clean_eV": 0.95, "largest_move_of_a_slab_atom_Å": 0.15, "wavenumbers_cm-1": "134 215 243 277 312 354 408 542 665 875 954 1028 1045 1079 1147 1351 1376 1380 1492 2558 2628 2886 2932 2986", "poses_and_their_eV_above_it_on_the_structures_mesh": [["C to 1 Si and 1 Ti; H to 1 Ti (×2); C to 2 Si and 1 Ti; C to 1 Ti", 0.0], ["C to 1 Si and 1 Ti; C to 2 Si and 1 Ti; C to 1 Ti; H to 1 Ti", 0.03], ["C to 1 Ti; C to 1 Si and 1 Ti", 0.25], ["C to 1 Ti (×2); C to 1 Si and 2 Ti; H to 1 Ti", 0.31], ["C to 1 Si; C to 1 Si and 1 Ti", 0.54]], "structure_Å": "C1 0.00 0.00 1.19; H2 0.18 -1.03 1.64; H3 -0.65 0.49 1.94; C4 1.31 0.74 0.97; C5 2.21 0.91 2.19; H6 3.25 1.31 1.98; H7 2.36 -0.05 2.71; H8 1.81 1.66 2.89; Si(s) -1.05 0.26 -0.51; Ti(s) -0.36 -2.13 -0.10; Si(s) 1.83 -0.90 -0.69; Si(s) 0.78 2.29 -0.08; Ti(s) 3.24 1.07 -0.12"}, "run_times": ["a search for a fragment's poses with the learned potential PET-MAD (80 atoms): 488 s on 16 vCPUs (AMD EPYC).", "relaxations with a learned potential, and not DFT (80 atoms): 29 s on one shared H100.", "rev-vdW-DF2 relaxation of a slab, 6 runs (72 to 80 atoms): 31 to 283 s each on 16 vCPUs (AMD EPYC, Intel Xeon).", "rev-vdW-DF2 single point on a slab, with a search for lower electronic states, 3 runs (72 to 80 atoms): 14 to 344 s each on 16 vCPUs (AMD EPYC).", "r²SCAN+rVV10 single point on a slab, with a search for lower electronic states, 2 runs (72 to 80 atoms): 104 to 134 s each on 16 vCPUs (AMD EPYC, Intel Xeon).", "optB88-vdW single point on a slab, with a search for lower electronic states, 2 runs (72 to 80 atoms): 31 to 74 s each on 16 vCPUs (AMD EPYC, Intel Xeon).", "RPBE single point on a slab, with a search for lower electronic states, 2 runs (72 to 80 atoms): 40 to 120 s each on 16 vCPUs (Intel Xeon).", "rev-vdW-DF2 force constants of an adsorbate by finite differences in the DFT code, 2 runs (80 atoms): 439 to 582 s each on 16 vCPUs (AMD EPYC, Intel Xeon)."]}